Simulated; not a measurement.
{"formula": "CaSiTeO6", "space_group": "P312", "property": "surface energy and band edges", "of": {"face": "(0 0 0 1)", "termination": "half a plane of Ca, with 3 O at 1.51 Å beneath it as cut"}, "method": {"name": "r²SCAN on a slab, with HSE06 for the band edges that are marked so", "program": "dft", "known_error": "In our tests on ten faces, ionisation energies were on average 0.4 eV off in HSE06 and 0.8 in r²SCAN, and up to 1.1 and 1.7 too low (MgO), and seven faces' affinities 0.3 and 0.4 eV off on average, and up to 0.9 and 1.2; the surface energy is untested."}, "notes": ["The band edges are the crystal's own, and leave out the face's states in the gap.", "The cut leaves half of one plane on each side, and a face that ends in a whole plane can have very different values.", "The cut breaks 14.3 Ca–O (2.38 Å) bonds per nm², for the two new faces together.", "The slab is bare and stoichiometric. A learned potential (PET-OMat) chose its cut and starting positions, from which r²SCAN relaxed it, with its middle held. A reconstruction may have been missed.", "The values leave out spin–orbit coupling.", "The remaining notes are on the crystal's structure and ground state.", "The gap in r²SCAN is typically 20 to 30% too narrow, by our tests."], "structure": {"cell": {"a": 4.921, "c": 5.077}, "sites": [["Ca", "1a", 0, 0, 0], ["Si", "1d", "1/3", "2/3", 0.5], ["Te", "1f", "2/3", "1/3", 0.5], ["O", "6l", 0.019, 0.3848, 0.7034]], "relaxed_in": "r²SCAN", "starting_structure": "a calculated one, made by putting other elements into a structure from the Materials Project or the Crystallography Open Database and relaxing it with the learned potential PET-OMat", "slab": {"atoms": 72, "thickness_A": 20.3, "surface_cell": {"a": 4.92, "b": 8.52, "gamma": 90.0}}}, "values": {"surface_energy_J_per_m2": 1.15, "ionisation_energy_eV": 5.08, "electron_affinity_eV": 0.79, "ionisation_energy_hse06_eV": 5.88, "electron_affinity_hse06_eV": 0.42, "gap_at_face_eV": 4.01, "filled_surface_states_above_valence_top_eV": 0.28, "tensile_surface_stress_averaged_over_directions_N_per_m": -1.5, "outer_atoms_move_out_from_slab_middle_A": {"Ca": -0.46}}, "ground_state": {"method": "r²SCAN", "program": "dft", "energy_above_hull_meV_per_atom": 10, "magnetic_order": "none"}, "run_times": {"this_property": ["The learned potential PET-OMat, first guess at the structure, which DFT may not use (9 atoms): 11 s on 4 vCPUs (Intel Xeon).", "The learned potential PET-OMat, screening and relaxations of candidate slabs, 5 runs (at most 128 atoms): from 2.0 min (1 face) to 11 min (13 faces) on 16 vCPUs, summing to 21 min.", "r²SCAN single point, 11 runs: from 18 s (54 atoms, 9 k-points, cell with vacuum) to 2.4 min (54 atoms, 88 k-points, cell with vacuum) on 16 vCPUs (AMD EPYC), summing to 9.5 min.", "r²SCAN single point, 6 runs: from 7 s (9 atoms, 120 k-points) to 47 s (54 atoms, 6 k-points, cell with vacuum) on 4 vCPUs, summing to 2.8 min.", "r²SCAN single point, 3 runs: from 10 s (9 atoms, 126 k-points) to 2.1 min (9 atoms, 1,760 k-points) on 4 vCPUs, summing to 2.9 min.", "r²SCAN relaxation in a fixed cell, 6 runs (cell with vacuum): from 27 s (54 atoms, 6 k-points, 6 steps) to 43 s (81 atoms, 6 k-points, 6 steps) on 16 vCPUs (AMD EPYC), summing to 3.5 min.", "r²SCAN single point with band energies, 3 runs (cell with vacuum): from 61 s (72 atoms, 12 k-points, bands at 22 k-points) to 74 s (81 atoms, 9 k-points, bands at 16 k-points) on 16 vCPUs (AMD EPYC), summing to 3.4 min.", "r²SCAN single point with band energies, 2 runs (9 atoms, bands at 1 k-point): 7 s (4×4×4 k-mesh) and 8 s (81 k-points) on 4 vCPUs (AMD EPYC).", "HSE06 single point with band energies (9 atoms, 4×4×4 k-mesh, bands at 4 k-points): 27 s on 16 vCPUs (AMD EPYC).", "HSE06 single point, 3 runs (cell with vacuum): from 44 s (54 atoms, 4 k-points) to 63 s (45 atoms, 6 k-points) on 16 vCPUs (AMD EPYC), summing to 2.8 min.", "Together these used 11 vCPU-hours.", "These runs were for 5 cuts of its faces together."]}}